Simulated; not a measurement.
{"formula": "BaNi6B4", "space_group": "P-3m1", "property": "vacancy", "of": {"defect": "Ni vacancy", "charge": 0}, "method": {"name": "r²SCAN supercell, relaxed in a fixed cell", "program": "dft", "known_error": "In 25 pure metals the vacancy's energy was 0.3 eV from the measured one on average and up to 1.1 eV off; no alloy or metallic compound was checked, and of magnetic compounds only two oxides, whose O vacancies were 0.3 and 0.9 eV too high."}, "values": {"formation_energy_with_its_atom_put_in_its_element_eV": null, "element_as": null, "change_of_net_moment_muB": null}, "structure": {"cell": {"a": 5.73, "c": 4.761}, "sites": [["Ba", "1a", 0, 0, 0], ["Ni", "6i", 0.4767, 0.5233, 0.2536], ["B", "2d", "1/3", "2/3", 0.5708], ["B", "2d", "1/3", "2/3", 0.932]], "relaxed_in": "r²SCAN", "starting_structure": "a guess, made by putting other elements into another crystal's structure, and relaxing or resizing it with learned potentials"}, "ground_state": {"method": "r²SCAN", "program": "dft", "energy_above_hull_meV_per_atom": 59, "magnetic_order": "none"}, "notes_on_the_results": {"notes": ["Its energy isn't settled. Of the 27 atoms over 5.3 Å away, it moves 1 by more than the 0.5 Å that is allowed. The largest such move is Ba's 1.19 Å, so the supercell may be too small for it, or the crystal unstable. The crystal itself has a lower form, into which the defect lets it relax. With the atom put back, the supercell of 66 atoms relaxes to 40 meV per atom under the crystal, or 2.62 eV in all. There Ba has moved furthest, by 1.20 Å, and to within 0.1 Å the space group is P-6. In a supercell of 66 atoms that repeats every 9.5 Å, the calculation gave 1.41 eV for the vacancy, against ferromagnetic fcc Ni (space group Fm-3m). The vacancy is set against the supercell relaxed without it, which lies 2.62 eV under the undistorted crystal. A lone vacancy's energy in this crystal may be very different, so nothing here counts as a value. A learned potential (PET-OMat) finds the crystal itself ready to distort, as DFT does, so DFT started from the undistorted crystal. Other minima weren't looked for, and one may be lower."]}, "run_times": {"this_property": ["The learned potential PET-OMat, relaxations of a supercell with a vacancy (65 atoms, 1 defect position): 60 s on 16 vCPUs (Intel Xeon).", "r²SCAN relaxation in a fixed cell, 2 runs (3×3×3 k-mesh, 10 steps): 1.7 min (65 atoms) and 2.2 min (66 atoms) on 16 vCPUs.", "r²SCAN single point, 5 runs: from 17 s (11 atoms, 1,296 k-points) to 5.1 min (66 atoms, 6×6×6 k-mesh) on 16 vCPUs, summing to 11 min.", "r²SCAN single point (11 atoms, 162 k-points): 6 s on 4 vCPUs (AMD EPYC).", "Together these used 4.3 vCPU-hours.", "Its runs, timed or not, include those on the perfect crystal, but not any shared ones behind its element's energy."]}}